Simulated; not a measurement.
{"formula": "CuAs2O4", "space_group": "P4_2/mbc", "property": "the optical frequencies, with the atoms that move in each", "method": {"name": "lattice dynamics at Γ, starting from the crystal as relaxed in BLYP", "program": "our DFT code", "run_in": "BLYP", "as_run": ["Our DFT code calculated the vibrations at Γ by perturbation theory in BLYP, for the relaxed crystal, in its magnetic order."], "in_general": "The harmonic frequencies at the zone centre of the primitive cell are calculated in the ground state's own method and magnetic order, for a metal or an insulator. They leave out the longitudinal shift, anharmonicity and the rest of the zone, so they can't show that a crystal is stable. Against 15 or more crystals' measurements, r²SCAN's and HSE06's highest frequency was typically 2 or 3% off, more if soft. Our DFT code gives the force constants, or VASP the forces on displaced atoms, from which our own scripts take them. The scripts impose the crystal's symmetry and the acoustic sum rule, and find the modes."}, "notes": ["Our DFT code calculated the vibrations at Γ by perturbation theory in BLYP, for the relaxed crystal, in its magnetic order."], "caution": "Some of these results are doubtful; see the notes after them.", "structure": {"cell": {"a": 9.923, "c": 5.744}, "sites": [["Cu", "4d", 0, 0.5, 0.25], ["As", "8h", 0.1449, 0.2317, 0], ["O", "8g", 0.2372, 0.7372, 0.25], ["O", "8h", 0.0957, 0.4084, 0]], "relaxed_in": "BLYP", "starting_structure": "a measured one from the Crystallography Open Database"}, "values": {"lowest_optical_vibration_at_Γ_in_cm⁻¹": 11, "highest_vibration_at_Γ_without_the_longitudinal_shift_in_cm⁻¹": 720}, "notes_on_the_results": {"notes": ["Optical vibrations at Γ in cm⁻¹, each with the element that has the largest share of its kinetic energy: 11 (73% As), 19 (×2, 43% As), 21 (×2, 50% As), 21 (74% As), 23 (69% O), 29 (64% As), 33 (×2, 51% As), 36 (77% O), 89 (51% As), 89 (×2, 67% O), 90 (×2, 66% O), 99 (54% As), 105 (×2, 95% Cu), 109 (59% As), 114 (58% As), 143 (45% Cu), 146 (44% Cu), 151 (57% As), 157 (57% As), 168 (×2, 58% As), 168 (×2, 59% Cu), 185 (46% O), 189 (47% O), 224 (×2, 35% Cu), 228 (66% As), 231 (67% As), 236 (×2, 65% O), 251 (×2, 47% As), 263 (67% O), 275 (65% O), 317 (×2, 81% O), 324 (55% As), 330 (53% As), 351 (×2, 42% As), 366 (47% Cu), 370 (43% Cu), 394 (66% O), 396 (×2, 70% O), 396 (×2, 99% O), 400 (68% O), 401 (84% O), 403 (85% O), 404 (×2, 81% O), 439 (78% O), 441 (×2, 73% O), 462 (78% O), 509 (×2, 88% O), 517 (75% O), 517 (75% O), 523 (99% O), 525 (100% O), 539 (×2, 92% O), 569 (90% O), 571 (91% O), 636 (×2, 88% O), 695 (×2, 91% O), 697 (92% O), 704 (91% O), 708 (91% O), 720 (90% O). In a polar crystal these are the transverse frequencies.", "The lowest frequency is too near zero to tell whether the crystal would distort, since for such a vibration a real one under 20 cm⁻¹ can't be told from an imaginary one.", "Each element's frequency in cm⁻¹, if one of its atoms moved in every primitive cell, all in step, with the other atoms held, as a root mean square over sites and directions: Cu 238, As 257 and O 424. The root mean square of all the frequencies at Γ, with the three acoustic ones as zero, is 360 cm⁻¹."], "on_the_method": {"caveats": ["The lowest frequency is too near zero to tell whether the crystal would distort, since for such a vibration a real one under 20 cm⁻¹ can't be told from an imaginary one."]}}, "run_times": {"this_calculation": ["Our DFT code, BLYP DFPT Γ-point phonons with their ground state, 2 runs (28 atoms, spin-polarised): 34 min (54 k-points) and 3.5 h (160 k-points) on 16 vCPUs."]}}